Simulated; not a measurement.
{"formula": "RuPd4Zn5", "space_group": "Pmmm", "property": "Mössbauer parameters", "of": {"nucleus": "99Ru"}, "method": {"name": "r²SCAN", "program": "dft", "known_error": "In our tests its isomer shifts missed 11 measured ones by 0.06 mm/s on average, of a range of 1.9."}, "notes": ["The parameters are for atoms at rest. Velocities are for the γ ray of 89.4 keV. The coupling is eQVzz, for the excited level's tabulated quadrupole moment Q of +231 mb (Stone, IAEA, INDC(NDS)-0833, 2021).", "The hyperfine field rests on the calculated magnetic order, leaves out its orbital and dipolar parts, which can be as large, and isn't given as a value. In our tests on two oxides, with parallel spins, it was 0.9 and 2.9 times the measured one.", "The isomer shift is against Ru metal, from the density at the nucleus by a straight line that is fitted to the measured shifts of 11 sites. Four of those are complex ions, which we calculated in salts of our own choice. We haven't compared this nucleus's calculated couplings with measured ones.", "The gradients are those of the magnetic state, whose order, uneven filling of the orbitals or slight distortion can give a site a gradient or an asymmetry that the structure's symmetry forbids.", "The remaining notes are on the crystal's structure and ground state.", "r²SCAN can give a metal moments that are too large, or that the real one lacks, and can choose the wrong order."], "caution": "Some of these results are doubtful; see the notes after them.", "structure": {"cell": {"a": 2.907, "b": 6.421, "c": 14.806}, "sites": [["Ru", "2m", 0, 0.2477, 0], ["Pd", "4u", 0, 0.2498, 0.4002], ["Pd", "4u", 0, 0.251, 0.2011], ["Zn", "1d", 0.5, 0, 0.5], ["Zn", "1h", 0.5, 0.5, 0.5], ["Zn", "2s", 0.5, 0, 0.0991], ["Zn", "2s", 0.5, 0, 0.299], ["Zn", "2t", 0.5, 0.5, 0.0975], ["Zn", "2t", 0.5, 0.5, 0.2995]], "relaxed_in": "r²SCAN", "starting_structure": "a calculated one from the Alexandria database"}, "values": {"sites": {"Ru": {"isomer_shift_mm_per_s": -0.57, "quadrupole_coupling_mm_per_s": 0.05, "contact_hyperfine_field_T": null}}}, "ground_state": {"method": "r²SCAN", "program": "dft", "energy_above_hull_meV_per_atom": 41, "magnetic_order": "antiferromagnetic"}, "notes_on_the_results": {"notes": ["At Ru, a coarser mesh of k-points changes the quadrupole coupling by 0.02 mm/s.", "So its gradient, in 10²¹ V/m², isn't given as a value: Vzz = +0.68 along b and η = 0.43.", "At Ru the calculation gives a contact hyperfine field of size 18.5 T.", "By Löwdin's projections, Ru's d orbitals hold 7.80 electrons, and dxy + dx²−y² − (dxz + dyz)/2 − dz² is −0.06, with z along the axis of Vzz. These counts move charge from anions to cations, so they compare only between sites with like neighbours, and to about 0.03 electron. A positive imbalance makes Vzz more positive, but uneven p orbitals, which aren't counted, often outweigh it.", "The remaining notes are on the crystal's structure and ground state.", "The crystal's relaxation began in space group P4/mmm with 10 atoms in the primitive cell, and didn't keep that symmetry.", "Against the structure on which the magnetic orders were first compared, the lowest one's relaxation strains the crystal by up to 5.5%.", "The ground state leaves out spin–orbit coupling, which is strong on Ru, and can change or remove the moments, and with them the order and any gap."]}, "run_times": {"this_property": ["r²SCAN single point with electric field gradients, 2 runs (40 atoms, spin-polarised): 1.7 min (126 k-points) and 2.2 min (180 k-points) on 16 vCPUs (AMD EPYC).", "r²SCAN single point (40 atoms, 256 k-points, spin-polarised): 2.8 min on 16 vCPUs (AMD EPYC).", "Together these used 1.8 vCPU-hours."]}}